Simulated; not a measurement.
{"formula": "K2BiAuCl6", "space_group": "P1", "property": "orbital make-up of the electronic states", "method": {"name": "r²SCAN+rVV10, with Löwdin's projections of the states", "program": "our DFT code", "known_error": "In our tests on 61 crystals, our DFT code and VASP agreed within 0.05 eV on a centre and 1 point on a share nine times in ten, but another choice of orbitals often changes a share by 10 to 60% of itself, and typically moves a centre by 0.1 eV, or by 0.3 for an early metal's d and 0.7 for a metal's p."}, "notes": ["Our DFT code projects the states on free atoms' orbitals, made orthogonal by Löwdin's method, and our own script averages over energy, so counts and shares are approximate.", "A shell's centre is the mean energy of the middle 80% of its filled states, over all its element's atoms, and its marks are the means around their 10% and 90% points. Its count includes its share of the bonds, so a formally empty shell has one too.", "Energies are from the valence-band top, and states are counted down to −12 eV, or −17 for K 3p, Bi 6s, Bi 6p and Cl 3p. A shell may have gaps between its marks, so its centre is a mean and needn't be a level. Weight in a distant band can pull a mark far out, and the centre too.", "The shares of the highest filled and the lowest empty state are means over any states that are degenerate with them. Those within 0.3 eV can differ, since a flatter band nearby can outweigh that state.", "The rest of the states lies in shells that aren't named, such as most elements' outer s, or in no orbital, as between the atoms. Most metals' empty p shells aren't projected on, so their neighbours' counts and shares take in part of that weight.", "These states are calculated without spin–orbit coupling, which would split Au 5d and Bi 6p.", "The remaining notes are on the crystal's structure and ground state.", "Without spin–orbit coupling, the gap in r²SCAN+rVV10 of a compound of Pb, Bi or Po can be far wider than the real one, as it is in PbTe and Bi₂Te₃.", "With spin–orbit coupling a gap in r²SCAN+rVV10 is usually too narrow, so it needn't be nearer the real one than the gap without."], "caution": "The crystal's structure or ground state is in some doubt; see the notes after the results.", "values": {"filled_shells": {"K 3p": {"electrons_per_atom": 6.0, "centre_eV": -12.1, "lower_mark_eV": -12.2, "upper_mark_eV": -12.0}, "Bi 6s": {"electrons_per_atom": 2.0, "centre_eV": -9.11, "lower_mark_eV": -13.3, "upper_mark_eV": -1.6}, "Bi 6p": {"electrons_per_atom": 1.9, "centre_eV": null, "lower_mark_eV": null, "upper_mark_eV": -2.4}, "Au 5d": {"electrons_per_atom": 9.6, "centre_eV": -1.68, "lower_mark_eV": -4.0, "upper_mark_eV": -0.5}, "Cl 3p": {"electrons_per_atom": 5.5, "centre_eV": -2.1, "lower_mark_eV": -4.0, "upper_mark_eV": -0.8}}, "shares_within_0.3_eV_of_the_valence_band_top_percent": {"Cl 3p": 62, "Au 5d": 22, "Bi 6s": 8, "the rest": 7}, "shares_within_0.3_eV_of_the_conduction_band_bottom_percent": {"Bi 6p": 41, "Cl 3p": 23, "Au 5d": 4, "Bi 6s": 1, "the rest": 32}, "shares_of_the_highest_filled_state_percent": {"Cl 3p": 63, "Au 5d": 20, "Bi 6s": 8, "the rest": 9}, "shares_of_the_lowest_empty_state_percent": {"Bi 6p": 43, "Cl 3p": 21, "Au 5d": 4, "the rest": 32}}, "structure": {"cell": {"a": 7.595, "b": 7.637, "c": 7.354, "alpha": 118.05, "beta": 90.86, "gamma": 121.61}, "sites": [["K", "1a", 0, 0, 0], ["K", "1a", 0.4996, 0.9452, 0.427], ["Bi", "1a", 0.7222, 0.4005, 0.1306], ["Au", "1a", 0.1686, 0.3941, 0.8195], ["Cl", "1a", 0.0575, 0.4912, 0.3591], ["Cl", "1a", 0.3549, 0.2324, 0.7996], ["Cl", "1a", 0.4737, 0.3094, 0.3589], ["Cl", "1a", 0.5666, 0.9239, 0.8578], ["Cl", "1a", 0.8551, 0.8727, 0.3387], ["Cl", "1a", 0.9437, 0.5099, 0.8321]], "relaxed_in": "r²SCAN+rVV10", "starting_structure": "a calculated one from the Alexandria database"}, "ground_state": {"method": "r²SCAN+rVV10", "program": "our DFT code", "energy_above_hull_meV_per_atom": 86, "magnetic_order": "none"}, "notes_on_the_results": {"notes": ["Part of Bi 6p lies far down, among the s bands, which pull its lower mark down to −14.3 eV, and can pull its centre too, which comes out at −4.79 eV, so neither is given as a value.", "The highest energy at which K 3p holds most of the states is −11.98 eV, and the next band begins 2.35 eV above that.", "The remaining notes are on the crystal's structure and ground state.", "The crystal's relaxation moved far from the starting structure."]}, "run_times": {"this_property": ["Our DFT code, r²SCAN+rVV10 single point with density of states (10 atoms, 80 k-points, 891-point k-mesh for the density of states): 2.3 min on 16 vCPUs (Intel Xeon)."]}}